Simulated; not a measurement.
{"formula": "CrTa3(PO4)6", "space_group": "R3", "property": "electric field gradients and quadrupole couplings", "method": {"name": "r²SCAN+U (U = 1 eV on Cr)", "program": "dft", "known_error": "In our tests on 74 crystals, none a known magnet or with a U, 83 quadrupole couplings lay typically 10% from the measured ones, but small ones can be far off, and in four salts with nearly degenerate d orbitals Fe's Mössbauer splittings were mostly 1.6 to 3 times too large."}, "notes": ["The gradients are for atoms at rest. Vzz is the tensor's principal value of largest size. A coupling is the size of eQVzz/h, for the isotope's tabulated quadrupole moment Q (Stone, IAEA, INDC(NDS)-0833, 2021). A site's number counts its element's sites in the structure's order.", "Spin–orbit coupling is left out, which can move the gradients at and beside Ta. In our tests it moved some heavy elements' by next to nothing, and Bi's in Bi₂Se₃ by over half.", "The gradients are those of the magnetic state, whose order, uneven filling of the orbitals or slight distortion can give a site a gradient or an asymmetry that the structure's symmetry forbids. Where it makes a site's atoms differ, the largest is given. An NQR line leaves out the hyperfine field of that order, which would split it.", "The remaining notes are on the crystal's structure and ground state.", "In our tests on oxides, the gap in r²SCAN with a U missed measured ones by 0.5 eV on average, and was about as often too wide as too narrow.", "r²SCAN+U can choose the wrong magnetic order, or give one to a crystal that really has none."], "caution": "The crystal's structure or ground state is in some doubt; see the notes after the results.", "structure": {"cell": {"a": 8.597, "c": 22.245}, "sites": [["Cr", "3a", 0, 0, 0.0007], ["Ta", "3a", 0, 0, 0.2158], ["Ta", "3a", 0, 0, 0.4986], ["Ta", "3a", 0, 0, 0.7132], ["P", "9b", 0.0041, 0.2795, 0.104], ["P", "9b", 0.0078, 0.7176, 0.6073], ["O", "9b", 0.0115, 0.8194, 0.2649], ["O", "9b", 0.0155, 0.8235, 0.5504], ["O", "9b", 0.0492, 0.2107, 0.7608], ["O", "9b", 0.0576, 0.2098, 0.0511], ["O", "9b", 0.1525, 0.4749, 0.1158], ["O", "9b", 0.1608, 0.4725, 0.8289], ["O", "9b", 0.1818, 0.7223, 0.6156], ["O", "9b", 0.1749, 0.7113, 0.3272]], "relaxed_in": "r²SCAN+U (U = 1 eV on Cr)", "starting_structure": "a guess, made by putting other elements into another crystal's structure, and relaxing or resizing it with learned potentials"}, "values": {"sites": {"Cr": {"Vzz_1e21_V_per_m2": 0.0}, "Ta1": {"Vzz_1e21_V_per_m2": 0.96, "asymmetry": 0.0, "isotope": "181Ta", "quadrupole_coupling_size_MHz": 73.8, "highest_NQR_line_MHz": 15.8}, "Ta2": {"Vzz_1e21_V_per_m2": 2.55, "asymmetry": 0.0, "isotope": "181Ta", "quadrupole_coupling_size_MHz": 196, "highest_NQR_line_MHz": 42.0}, "Ta3": {"Vzz_1e21_V_per_m2": 6.95, "asymmetry": 0.0, "isotope": "181Ta", "quadrupole_coupling_size_MHz": 533, "highest_NQR_line_MHz": 114}, "P1": {"Vzz_1e21_V_per_m2": -2.86, "asymmetry": 0.31}, "P2": {"Vzz_1e21_V_per_m2": -3.55, "asymmetry": 0.31}, "O1": {"Vzz_1e21_V_per_m2": 9.68, "asymmetry": 0.08, "Vzz_axis": "towards a neighbouring P", "isotope": "17O", "quadrupole_coupling_size_MHz": 5.99, "highest_NQR_line_MHz": 1.8}, "O2": {"Vzz_1e21_V_per_m2": 9.99, "asymmetry": 0.09, "Vzz_axis": "towards a neighbouring P", "isotope": "17O", "quadrupole_coupling_size_MHz": 6.18, "highest_NQR_line_MHz": 1.85}, "O3": {"Vzz_1e21_V_per_m2": 9.81, "asymmetry": 0.06, "Vzz_axis": "towards a neighbouring P", "isotope": "17O", "quadrupole_coupling_size_MHz": 6.07, "highest_NQR_line_MHz": 1.82}, "O4": {"Vzz_1e21_V_per_m2": 10.1, "asymmetry": 0.12, "Vzz_axis": "towards a neighbouring P", "isotope": "17O", "quadrupole_coupling_size_MHz": 6.23, "highest_NQR_line_MHz": 1.86}, "O5": {"Vzz_1e21_V_per_m2": 9.71, "asymmetry": 0.07, "Vzz_axis": "towards a neighbouring P", "isotope": "17O", "quadrupole_coupling_size_MHz": 6.01, "highest_NQR_line_MHz": 1.8}, "O6": {"Vzz_1e21_V_per_m2": 10.0, "asymmetry": 0.05, "Vzz_axis": "towards a neighbouring P", "isotope": "17O", "quadrupole_coupling_size_MHz": 6.22, "highest_NQR_line_MHz": 1.86}, "O7": {"Vzz_1e21_V_per_m2": 10.2, "asymmetry": 0.12, "Vzz_axis": "towards a neighbouring P", "isotope": "17O", "quadrupole_coupling_size_MHz": 6.29, "highest_NQR_line_MHz": 1.88}, "O8": {"Vzz_1e21_V_per_m2": 9.95, "asymmetry": 0.11, "Vzz_axis": "towards a neighbouring P", "isotope": "17O", "quadrupole_coupling_size_MHz": 6.16, "highest_NQR_line_MHz": 1.84}}}, "ground_state": {"method": "r²SCAN+U", "program": "dft", "energy_above_hull_meV_per_atom": 0, "magnetic_order": "ferromagnetic", "kind_of_order_is_decided_in_this_method": false}, "notes_on_the_results": {"notes": ["By Löwdin's projections, O4's p orbital along the axis of Vzz holds 1.55 electrons, and the two across it 1.78 each on average; O6's p orbital along the axis of Vzz holds 1.54 electrons, and the two across it 1.77 each on average; O7's p orbital along the axis of Vzz holds 1.54 electrons, and the two across it 1.78 each on average. These counts move charge from anions to cations, so they compare only between sites with like neighbours, and to about 0.03 electron. In our tests such counts followed large changes of a gradient, but not always those of about 10%.", "At Cr, Vzz is under 0.005 in size, and is counted as zero.", "The remaining notes are on the crystal's structure and ground state.", "The magnetic order is undecided, since the lowest states are too close to rank with confidence. The spins lie 8.6 Å or more apart and hardly couple, so they would be paramagnetic at all but the lowest temperatures."]}, "run_times": {"this_property": ["r²SCAN+U single point with electric field gradients (34 atoms, 98 k-points, spin-polarised): 45 s on 16 vCPUs (AMD EPYC).", "r²SCAN+U single point (34 atoms, 98 k-points, spin-polarised): 67 s on 16 vCPUs (AMD EPYC).", "Together these used 30 vCPU-minutes."]}}